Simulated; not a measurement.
{"formula": "Mn4PdS8", "space_group": "C2/m", "property": "altermagnetism and spin splitting", "method": {"name": "r²SCAN", "program": "dft", "known_error": "Its classing of a given order agreed with a second analysis for all 137 antiferromagnets in our tests, so it is as sure as the calculated order and structure."}, "notes": ["These values belong to the calculated collinear order, which may well not be the real one, and another order would have others.", "The remaining notes are on the crystal's structure and ground state.", "Without a U, r²SCAN can turn an insulating sulfide or selenide with moments into a metal, as r²SCAN did GaV₄S₈ in our tests, though most such metals had no gap in HSE06 either.", "r²SCAN can give a metal moments that are too large, or that the real one lacks, and can choose the wrong order."], "caution": "The crystal's structure or ground state is in some doubt; see the notes after the results.", "structure": {"cell": {"a": 11.905, "b": 6.811, "c": 8.158, "beta": 135.38}, "sites": [["Mn", "4g", 0, 0.2703, 0], ["Mn", "4i", 0.2663, 0, 0.0207], ["Pd", "2c", 0, 0, 0.5], ["S", "4i", 0.0127, 0, 0.2018], ["S", "4i", 0.4619, 0, 0.7503], ["S", "8j", 0.2153, 0.2436, 0.7635]], "relaxed_in": "r²SCAN", "starting_structure": "a calculated one from the Alexandria database"}, "values": {"is_altermagnet": false, "largest_spin_moment_within_a_sphere_μB": 3.36}, "ground_state": {"method": "r²SCAN", "program": "dft", "energy_above_hull_meV_per_atom": 39, "magnetic_order": "antiferromagnetic"}, "notes_on_the_results": {"notes": ["In the calculated order, spins are opposed in all of the Mn1–Mn1 pairs at 3.13 Å and in half of the Mn1–Mn2 pairs at 3.30 Å. An element's sites are numbered as they come in the structure. The real crystal's pattern can be another.", "It isn't an altermagnet, since a translation takes one spin's atoms to the other's, which makes the two spins' bands the same at every k-point. None of the orders that were searched is one.", "The remaining notes are on the crystal's structure and ground state.", "In its magnetic order, a distortion strains the crystal by up to 0.4% and shifts atoms by up to 0.02 Å, which is averaged out in the structure that is given."]}}